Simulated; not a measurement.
{"formula": "Ta4MoFe3", "space_group": "Pmmm", "property": "Bader charges", "method": {"name": "r²SCAN, with Bader's analysis of the density", "program": "our DFT code", "known_error": "In our tests on over 100 crystals, our DFT code's and VASP's mean charges of an element differed by 0.01 e in the median, and by about 0.3 e at most, in perchlorates, where our DFT code's match a calculation with all the electrons."}, "notes": ["Sites are numbered by element in the order of the structure's list, and are given only where an element's atoms differ by 0.05 e or more.", "A Bader charge is not an oxidation state: in a salt it's usually smaller, and in an alloy it also counts how the atoms share the space.", "Our own script averages the atoms' charges, and gives any maximum of the density on a bond between two like atoms of a non-metal or metalloid to those atoms.", "Electrons between the atoms, as in an electride, count as an atom's unless the density has a maximum there.", "The values leave out spin–orbit coupling.", "The remaining notes are on the crystal's structure and ground state.", "r²SCAN puts the magnetic metals Cr, Fe and Co too low in energy beside many of their compounds, so one that has been made can seem unstable, most of all where that element is among its competing phases.", "r²SCAN can give a metal moments that are too large, or that the real one lacks, and can choose the wrong order."], "caution": "The crystal's structure or ground state is in some doubt; see the notes after the results.", "structure": {"cell": {"a": 3.134, "b": 4.379, "c": 8.705}, "sites": [["Ta", "1a", 0, 0, 0], ["Ta", "1c", 0, 0, 0.5], ["Ta", "2r", 0, 0.5, 0.2561], ["Mo", "1f", 0.5, 0.5, 0], ["Fe", "1h", 0.5, 0.5, 0.5], ["Fe", "2s", 0.5, 0, 0.2567]], "relaxed_in": "r²SCAN", "starting_structure": "a calculated one from the Alexandria database"}, "values": {"mean_charges_e": {"Ta": 0.75, "Mo": -0.68, "Fe": -0.78}, "charges_of_unlike_sites_e": {"Ta1": 0.7, "Ta2": 0.8, "Ta3": 0.76}, "mean_basin_volumes_Å3": {"Ta": 14.9, "Mo": 17.0, "Fe": 14.2}}, "ground_state": {"method": "r²SCAN", "program": "our DFT code", "energy_above_hull_meV_per_atom": 60, "magnetic_order": "antiferromagnetic"}, "notes_on_the_results": {"notes": ["The remaining notes are on the crystal's structure and ground state.", "In its magnetic order, a distortion strains the crystal by up to 0.8% and shifts atoms by up to 0.04 Å, which is averaged out in the structure that is given."]}, "run_times": {"this_property": ["Our DFT code, r²SCAN single point with Bader charges (16 atoms, 352 k-points, spin-polarised): 1.8 min on 16 vCPUs (AMD EPYC)."]}}